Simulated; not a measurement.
{"formula": "Li11Co2O8", "space_group": "Pmm2", "property": "magnetic ground state among collinear orders", "method": {"name": "r²SCAN+U (U = 2.3 eV on Co)", "program": "dft", "known_error": "On oxides and halides with a U in our tests, it told rightly whether a magnet has a net moment or is an antiferromagnet in 158 of 184, missed measured ordered moments by 0.3 μB on average, and gave an order to 10 of 11 that really have none. Its competing phases and elements may have used any of our builds. Put on one zero, their energies agreed within 0.13 meV per atom in nine of ten, but about one magnetic run in fifty ended in another state."}, "notes": ["The moments are spins alone, and a site's is that within a sphere whose radius is about 0.4 of its atom's shortest bond.", "A label such as Co1 counts that element's sites, in the structure's order.", "In our tests on oxides, the gap in r²SCAN with a U missed measured ones by 0.5 eV on average, and was about as often too wide as too narrow."], "caution": "Some of these results are doubtful; see the notes after them.", "values": {"magnetic_order": "antiferromagnetic", "kind_of_order_is_decided_in_this_method": false, "net_moment_μB_per_formula_unit": 0.0, "site_moments_μB": {"Co1": [2.8, -2.8], "Co2": [2.43, -2.43], "O1": [0.05, -0.05], "O2": [0.22, -0.22], "O3": [0.17, -0.17], "O4": [0.07, -0.07]}, "list_of_orders": [{"order": "the ground state's order (spins opposed in all of the Co1–Co1 pairs at 4.63 Å, half of the Co1–Co2 pairs at 5.10 Å, all of the Co1–Co1 pairs at 6.45 Å and all at 6.49 Å)", "energy_meV_per_magnetic_atom": -1.0}, {"order": "spins opposed in all of the Co1–Co1 pairs at 4.63 Å, half of the Co1–Co2 pairs at 5.10 Å, all of the Co1–Co1 pairs at 6.45 Å and none at 6.49 Å", "energy_meV_per_magnetic_atom": -0.4}, {"order": "spins opposed in none of the Co1–Co1 pairs at 4.63 Å, half of the Co1–Co2 pairs at 5.10 Å, all of the Co1–Co1 pairs at 6.45 Å and all at 6.49 Å", "energy_meV_per_magnetic_atom": -0.4}, {"order": "parallel spins", "energy_meV_per_magnetic_atom": 0}]}, "structure": {"cell": {"a": 6.45, "b": 6.488, "c": 4.631}, "sites": [["Li", "1a", 0, 0, 0], ["Li", "1a", 0, 0, 0.4899], ["Li", "1d", 0.5, 0.5, 0.5997], ["Li", "4i", 0.2464, 0.297, 0.0383], ["Li", "4i", 0.2869, 0.2119, 0.5368], ["Co", "1b", 0, 0.5, 0.5458], ["Co", "1c", 0.5, 0, 0.0347], ["O", "2e", 0.2362, 0, 0.2564], ["O", "2f", 0.2494, 0.5, 0.3526], ["O", "2g", 0, 0.2447, 0.7535], ["O", "2h", 0.5, 0.2536, 0.8077]], "relaxed_in": "r²SCAN+U (U = 2.3 eV on Co)", "starting_structure": "a calculated one from the Open Quantum Materials Database"}, "ground_state": {"method": "r²SCAN+U", "program": "dft", "energy_above_hull_meV_per_atom": 35}, "notes_on_the_results": {"notes": ["By their coarse meshes of k-points, the list's energies can be several meV off.", "Spins are opposed in all of the Co1–Co1 pairs at 4.63 Å and in all of the Co2–Co2 pairs at 4.63 Å. The spins form (111) layers 1.7 Å apart, two up and two down.", "This is the lowest state found from 11 collinear starts. The list's distances and energies, per Co, are from rougher runs with fewer k-points, on the structure relaxed from parallel spins. With the full k-points, and relaxed only where that promised a gain, this state lies 1.0 meV per Co below parallel spins. Relaxing this order promised next to no gain, so its structure is the one to which the parallel start relaxed. The list leaves out further states, from +0.1 up.", "The electrons with a U may settle in several states, and this is the lowest that a search found in this cell."]}}